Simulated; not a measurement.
{"formula": "Sc8N5", "space_group": "R-3m", "property": "phonon-limited electrical resistivity", "method": {"name": "Harmonic phonons and their coupling to the electrons by linear response in r²SCAN, without spin–orbit coupling, and then the Boltzmann equation, whose result our own script scales to the converged plasma energy", "program": "dft", "known_error": "In our tests it gave 0.35 to 1.6 times the measured resistivities of 37 compounds, and typically 0.85 times."}, "notes": ["The mesh of phonons stands for a supercell 13 Å wide. The electrons' smearing of 0.4 eV, with which the phonons were calculated, can hide a weak charge-density wave. For the sums over the Fermi surface, the phonons and their coupling were interpolated onto a much denser mesh.", "The resistivity that is given without an axis is the inverse of the conductivity's mean over directions, the mean free path is a mean too, and the plasma energy a root mean square.", "The wire is a square one along the best of three directions at right angles, whose walls scatter every electron diffusely. Wires in other directions may differ: in our two tests on cubic metals, they gave up to 7% more in NiAl, and about twice as much in ReO₃.", "In our tests on 20 superconductors, λ in r²SCAN was typically 1.5 times the value inferred from experiment."], "caution": "Some of these results are doubtful; see the notes after them.", "structure": {"cell": {"a": 3.213, "c": 63.502}, "sites": [["Sc", "6c", 0, 0, 0.0593], ["Sc", "6c", 0, 0, 0.1895], ["Sc", "6c", 0, 0, 0.3137], ["Sc", "6c", 0, 0, 0.4388], ["N", "3a", 0, 0, 0], ["N", "6c", 0, 0, 0.1247], ["N", "6c", 0, 0, 0.3751]], "relaxed_in": "r²SCAN", "starting_structure": "a calculated one, made by putting other elements into a structure from the Materials Project or the Crystallography Open Database and relaxing it with the learned potential PET-OMat"}, "values": {"resistivity_300K_microohm_cm": 35, "resistivity_by_axis_300K_microohm_cm": {"a": 25, "c": 240}, "resistivity_rise_300K_percent_per_K": 0.45, "resistivity_77K_microohm_cm": 2.0, "resistivity_of_8nm_wire_along_best_of_three_axes_300K_microohm_cm": 37, "current_weighted_mean_free_path_300K_nm": 6.4, "drude_lifetime_300K_fs": 15, "electronic_thermal_conductivity_by_wiedemann_franz_300K_W_per_m_K": 21, "plasma_energy_eV": 3.1, "plasma_energy_by_axis_eV": {"a": 3.7, "c": 1.2}, "root_mean_square_fermi_speed_1e6_m_per_s": 0.33, "states_of_both_spins_at_fermi_level_per_eV_per_atom": 0.49, "electron_phonon_coupling_lambda": 0.32, "transport_electron_phonon_coupling": 0.35, "phonon_energy_below_which_half_of_the_transport_coupling_lies_meV": 34, "phonon_energy_below_which_half_of_the_resistivity_at_77K_lies_meV": 27}, "ground_state": {"method": "r²SCAN", "program": "dft", "energy_above_hull_meV_per_atom": 28, "magnetic_order": "none"}, "notes_on_the_results": {"notes": ["In μΩ cm, the resistivity is 1207 times the transport coupling, λ_tr, over the square of the plasma energy in eV, times 0.83 for how fully 300 K excites the phonons, and times 0.95 for the rest: the current favours the states that scatter least, and the bands change within kT of the Fermi level. The rise with temperature and the value at 77 K are by Ziman's formula, which at 77 K lay 10 to 80% above the full Boltzmann equation in our tests.", "The mean free path isn't scaled to the converged plasma energy, and its convergence with the mesh for the Fermi surface wasn't checked. With an eighth of the points on the mesh for the Fermi surface, the resistivity comes out 4% lower, and changes by up to 4% along single directions, and the wire's differs by 3%. The full mesh's density of states is within 3% of the converged one. The phonons' own mesh wasn't refined. At q = (0, 0, 1.5) and q = (0.5, 0, 0.5) in the reciprocal axes of the cell that is given, where a distortion would double the primitive cell, the phonons are merely interpolated, so an instability there could be missed."]}, "run_times": {"this_property": ["r²SCAN single point, 2 runs (13 atoms): 11 s (512 k-points) and 13 s (49 k-points) on 4 vCPUs.", "r²SCAN relaxation (13 atoms, 256 k-points, 4 steps): 23 s on 4 vCPUs (Intel Xeon Platinum 8259CL).", "r²SCAN DFPT electron–phonon coupling with its ground state, Boltzmann resistivity and Eliashberg equations (13 atoms, 432 k-points, 16-point q-mesh, 8,192-point fine k- and q-mesh): 9.9 h on 60 vCPUs (Intel Xeon).", "Together these used 592 vCPU-hours."]}}